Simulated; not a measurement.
{"formula": "Mn4(P4O13)(PO4)(P2O7)", "space_group": "P-1", "property": "band gap", "method": {"name": "HSE06, without phonons or spin–orbit coupling", "program": "dft", "known_error": "In our tests on 44 magnetic insulators of 3d metals, HSE06 missed the measured gap, mostly an edge of absorption, by 0.7 eV on average, and was usually too wide."}, "notes": ["The least direct gap is taken within one spin.", "Coordinates of k are in the reciprocal axes of the conventional cell.", "The remaining notes are on the crystal's structure and ground state.", "r²SCAN+U can choose the wrong magnetic order, or give one to a crystal that really has none."], "caution": "The crystal's structure or ground state is in some doubt; see the notes after the results.", "values": {"band_gap_eV": 2.14, "gap_type": "indirect", "valence_top_at": "Γ", "conduction_bottom_at": "zone-boundary point k = (0.5, 0, 0)", "least_direct_gap_eV": 2.19, "least_direct_gap_at": "zone-boundary point k = (0, 0.5, 0)", "sizes_of_the_largest_moments_within_atomic_spheres_μB": {"Mn": 3.33}}, "structure": {"cell": {"a": 10.01, "b": 10.479, "c": 10.591, "alpha": 110.22, "beta": 110.37, "gamma": 106.46}, "sites": [["Mn", "2i", 0.0002, 0.3881, 0.2423], ["Mn", "2i", 0.0142, 0.1617, 0.3912], ["Mn", "2i", 0.4904, 0.1163, 0.4243], ["Mn", "2i", 0.4996, 0.3259, 0.917], ["P", "2i", 0.2282, 0.681, 0.61], ["P", "2i", 0.2358, 0.48, 0.742], ["P", "2i", 0.2598, 0.0619, 0.5551], ["P", "2i", 0.2416, 0.1087, 0.9695], ["P", "2i", 0.2813, 0.2999, 0.2727], ["P", "2i", 0.3053, 0.8895, 0.0625], ["P", "2i", 0.2973, 0.5628, 0.2343], ["O", "2i", 0.0889, -0.01, 0.8236], ["O", "2i", 0.1184, 0.7213, 0.6767], ["O", "2i", 0.1367, 0.5316, 0.811], ["O", "2i", 0.1148, 0.4706, 0.1618], ["O", "2i", 0.1235, 0.7869, 0.9505], ["O", "2i", 0.1474, 0.3082, 0.3099], ["O", "2i", 0.1554, 0.9382, 0.568], ["O", "2i", 0.1252, 0.5655, 0.4401], ["O", "2i", 0.162, 0.0869, 0.425], ["O", "2i", 0.1394, 0.3267, 0.5992], ["O", "2i", 0.1884, 0.173, 0.0943], ["O", "2i", 0.3083, 0.6042, 0.6978], ["O", "2i", 0.3598, 0.2155, 0.7059], ["O", "2i", 0.329, 0.9517, 0.2251], ["O", "2i", 0.3464, 0.0347, 0.0322], ["O", "2i", 0.3423, 0.2442, 0.9694], ["O", "2i", 0.33, 0.5709, 0.1087], ["O", "2i", 0.3714, 0.4574, 0.2836], ["O", "2i", 0.3766, 0.016, 0.5063], ["O", "2i", 0.3661, 0.7125, 0.3758], ["O", "2i", 0.3653, 0.8226, 0.6527], ["O", "2i", 0.3809, 0.4977, 0.8714], ["O", "2i", 0.3977, 0.2693, 0.3717], ["O", "2i", 0.411, 0.8215, 0.0353]], "relaxed_in": "r²SCAN+U (U = 1.7 eV on Mn)", "starting_structure": "a calculated one from the Materials Project"}, "ground_state": {"method": "r²SCAN+U", "program": "dft", "energy_above_hull_meV_per_atom": 21, "band_gap_eV": 0.92, "magnetic_order": "ferromagnetic", "kind_of_order_is_decided_in_this_method": false}, "notes_on_the_results": {"notes": ["Both edges belong to the majority spin.", "The remaining notes are on the crystal's structure and ground state.", "The magnetic order is undecided, since the lowest states are too close to rank with confidence.", "The gap depends on the order: in r²SCAN+U and on the same k-points, another state, with opposed spins and no net moment, has a gap that is 0.20 eV wider."]}, "run_times": {"this_property": ["HSE06 single point with band energies (70 atoms, 8 k-points, bands at 5 k-points, spin-polarised): 3.0 min on 32 vCPUs (Intel Xeon)."]}}